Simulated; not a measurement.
{"formula": "Pt6AgSn", "space_group": "P4/mmm", "property": "orbital make-up of the electronic states", "method": {"name": "r²SCAN, with Löwdin's projections of the states", "program": "our DFT code", "known_error": "In our tests on 61 crystals, our DFT code and VASP agreed within 0.05 eV on a centre and 1 point on a share nine times in ten, but another choice of orbitals often changes a share by 10 to 60% of itself, and typically moves a centre by 0.1 eV, or by 0.3 for an early metal's d and 0.7 for a metal's p."}, "notes": ["Our DFT code projects the states on free atoms' orbitals, made orthogonal by Löwdin's method, and our own script averages over energy, so counts and shares are approximate.", "A shell's centre is the mean energy of the middle 80% of its filled states, over all its element's atoms, and its marks are the means around their 10% and 90% points. Its count includes its share of the bonds, so a formally empty shell has one too.", "Energies are from the Fermi level, and states are counted down to −12 eV, or −17 for Sn 5s and Sn 5p. A shell may have gaps between its marks, so its centre is a mean and needn't be a level. Weight in a distant band can pull a mark far out, and the centre too.", "Densities of states are of both spins, and are converged to about 5%, except beside narrow peaks and in dips. Those at the Fermi level are averaged over about 0.1 eV, so beside a steep edge they take in its tail.", "The rest of the states lies in shells that aren't named, such as most elements' outer s, or in no orbital, as between the atoms. Most metals' empty p shells aren't projected on, so their neighbours' counts and shares take in part of that weight.", "These states are calculated without spin–orbit coupling, which would split Pt 5d and Sn 5p."], "values": {"filled_shells": {"Pt 5d": {"electrons_per_atom": 9.0, "centre_eV": -3.15, "lower_mark_eV": -5.7, "upper_mark_eV": -0.9}, "Ag 4d": {"electrons_per_atom": 9.8, "centre_eV": -4.32, "lower_mark_eV": -5.9, "upper_mark_eV": -1.8}, "Sn 5s": {"electrons_per_atom": 1.4, "centre_eV": -8.45, "lower_mark_eV": -10.7, "upper_mark_eV": -1.2}, "Sn 5p": {"electrons_per_atom": 2.5, "centre_eV": -5.3, "lower_mark_eV": -7.6, "upper_mark_eV": -2.0}}, "states_at_the_fermi_level_per_eV_per_atom": 1.03, "mean_states_per_eV_per_atom_in_ranges_from_the_fermi_level": {"−1.5 to 0 eV": 1.14, "−0.3 to 0 eV": 1.02, "0 to 0.3 eV": 0.78, "0 to 1.5 eV": 0.33}, "shares_at_the_fermi_level_percent": {"Pt 5d": 79, "Sn 5s": 3, "Ag 4d": 3, "Sn 5p": 2, "the rest": 12}, "states_at_the_fermi_level_per_eV_per_atom_of_its_element": {"Pt 5d": 1.09, "Ag 4d": 0.26, "Sn 5s": 0.29, "Sn 5p": 0.16}}, "structure": {"cell": {"a": 4.017, "c": 7.913}, "sites": [["Pt", "1a", 0, 0, 0], ["Pt", "1b", 0, 0, 0.5], ["Pt", "4i", 0, 0.5, 0.2504], ["Ag", "1c", 0.5, 0.5, 0], ["Sn", "1d", 0.5, 0.5, 0.5]], "relaxed_in": "r²SCAN", "starting_structure": "a calculated one from the Alexandria database"}, "ground_state": {"method": "r²SCAN", "program": "our DFT code", "energy_above_hull_meV_per_atom": 48, "magnetic_order": "none"}, "notes_on_the_results": {"notes": ["Within 1.5 eV of the Fermi level the density of states, per eV and atom and averaged over about 0.1 eV, is highest (1.66) at −1.40 eV. Within 1.5 eV of the Fermi level it is lowest (0.13) at +1.00 eV."]}, "run_times": {"this_property": ["Our DFT code, r²SCAN single point with density of states (8 atoms, 405 k-points, 2,304-point k-mesh for the density of states): 14 s on 16 vCPUs (AMD EPYC)."]}}